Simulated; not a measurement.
{"formula": "Cd4ZnS5", "space_group": "R3m", "property": "point defect", "of": {"defect": "Ho on Cd's site", "site": ["Cd", "3a", 0, 0, 0]}, "method": {"name": "HSE06 supercell at one k-point, with the atoms held where r²SCAN left them after a search in PBEsol, and corrected for its size, with the 4f electrons of Ho held in the core, as many as Ho³⁺ has", "program": "VASP 6.6.1, with our DFT code for the band gap and the permittivities, and pydefect 0.10.1 for the correction", "known_error": "This sort of defect wasn't checked systematically, but donors' levels deeper than 0.1 eV were 0.3 eV from measured ones on average, and anion vacancies' 0.5 eV; any level at which the 4f shell of Ho gains or loses an electron is missing, and so is any charge that needs one."}, "notes": ["Only the nearest neighbours are listed, so longer bonds may be left out.", "A shallow level's depth isn't the hybrid's own, since the model takes its mass and permittivity from the study in r²SCAN.", "The remaining notes are on the crystal's structure and ground state.", "The gap in r²SCAN is typically 20 to 30% too narrow, by our tests."], "caution": "Some of these results are doubtful; see the notes after them.", "structure": {"cell": {"a": 4.078, "c": 50.371}, "sites": [["Cd", "3a", 0, 0, 0], ["Cd", "3a", 0, 0, 0.1963], ["Cd", "3a", 0, 0, 0.4019], ["Cd", "3a", 0, 0, 0.5981], ["Zn", "3a", 0, 0, 0.7988], ["S", "3a", 0, 0, 0.0503], ["S", "3a", 0, 0, 0.2465], ["S", "3a", 0, 0, 0.4524], ["S", "3a", 0, 0, 0.6484], ["S", "3a", 0, 0, 0.8449]], "relaxed_in": "r²SCAN", "starting_structure": "a calculated one from the Alexandria database"}, "values": {"host_band_gap_eV": 2.2, "stable_charges": [1, 0], "transition_levels": [{"charges": "+1/0", "above_valence_band_eV": 2.17, "below_conduction_band_eV": 0.03, "kind": "shallow donor"}]}, "ground_state": {"method": "r²SCAN", "program": "our DFT code", "energy_above_hull_meV_per_atom": 24, "magnetic_order": "none"}, "notes_on_the_results": {"notes": ["Charges from +1 to −1 were calculated, in a supercell of 70 atoms whose images lie 10.8 Å apart. There, at one mean-value k-point, away from Γ, VASP relaxed twelve defect structures with PBEsol, and then, with r²SCAN, the best at each charge that the defect held. A relaxation stops, often at its first step in the second functional, once it is predicted to gain under 4 meV more in the first or 8 meV in the second, and that gain is counted. One that runs out of steps may have up to 50 meV left. The size correction (after Kumagai and Oba) uses a static permittivity of 8.9 to 9.4 by axis. Of three sites it is on the one that is lowest at a charge of +1, by 0.05 and 0.07 eV in PBEsol. Its other charges were started only there, and on another site its levels may differ. Of the four sites that Cd has, only three were calculated.", "VASP then ran HSE06 on two of the defect's structures and on the perfect cell, with the atoms held. Those are the states that were stable in r²SCAN or might become so, and the hybrid hasn't tested any other charge. The valence-band top is the perfect cell's highest level, moved by r²SCAN's step from its k-point to the true top, and the gap of 2.2 eV is HSE06's by our DFT code.", "As the Fermi level rises through the gap, the defect's charge goes from +1 to 0. (+1/0) is shallow: no deeper state of its electron was found, and a hydrogen-like model with a calculated band mass of 0.17 free-electron masses binds it by roughly 0.028 eV. No negative state was found to be stable in the gap.", "Counting from the valence-band top, the study from r²SCAN's energies, in the same gap, has (+1/0) shallow, about 0.028 eV from the conduction-band bottom by a hydrogen-like model.", "At a charge of +1, it has 4 S at 2.58 Å, where Cd had 4 S at 2.53 Å.", "The 4f electrons of Ho are held in the core, so any band edge, level or trapping that they would bring is left out. At a charge of −1 the extra electrons spread widely from each of the search's usual starting structures that settled in PBEsol, whose conduction band lies too low. So four distorted starting structures were relaxed again at a k-point where that band lies 0.50 eV higher. The lowest structure that kept those electrons localised gave no such state back at the usual k-point, with its atoms held. A DX centre isn't ruled out."]}, "run_times": {"this_property": ["Our DFT code, r²SCAN single point (10 atoms, 49 k-points): 5 s on 4 vCPUs (AMD EPYC 9R45).", "Our DFT code, HSE06 single point (10 atoms, 49 k-points): 45 s on 16 vCPUs (AMD EPYC).", "Our DFT code, r²SCAN single point with band energies (10 atoms, 100 k-points, bands at 4 k-points): 14 s on 4 vCPUs (Intel Xeon 6975P-C).", "Our DFT code, r²SCAN DFPT Γ-point phonons, permittivity and Born charges with their ground state (10 atoms, 100 k-points, further k-points of its own for the field's response): 55 s on 16 vCPUs (AMD EPYC).", "pydefect, finite-size charge corrections, 13 runs: 2 to 3 s each on 4 vCPUs, summing to 29 s.", "Its runs, timed or not, include those on the perfect crystal, and the semilocal search for the defect's structures."]}}